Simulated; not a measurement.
{"formula": "YAm2TaO6", "space_group": "P2_1/c", "property": "magnetic ordering temperature, exchange couplings and magnons", "method": {"name": "r²SCAN fit to collinear orders' energies, with a classical Monte Carlo", "program": "The DFT code and UppASD 6.0.2", "known_error": "Our tests had too few crystals with such spins to give its error."}, "notes": ["The couplings are from the energies of collinear orders, with the relaxed crystal held. 23 runs were made, in cells of up to 40 atoms. The k-meshes have 32 to 72 points.", "The Curie–Weiss temperature is much rougher than an ordering temperature, and can have the wrong sign where couplings compete.", "With the same couplings, quantum spins S would have mean-field and Curie–Weiss temperatures (S + 1)/S times as large as these classical ones.", "The remaining notes are on the crystal's structure and ground state.", "Nearly all the compounds of Am from which the hull is built are copies of like elements' compounds, so a missing competing phase is likelier than usual.", "A partly filled 5f shell has several states in r²SCAN, and a calculation can end in one that is up to 0.1 eV per atom above the lowest, with another gap and another ranking of the magnetic orders. In our tests against measurement, r²SCAN bound trivalent americium too weakly, by about 0.8 eV for each Am atom, and tetravalent by 0.4. So it can make americium divalent where it really isn't.", "The ground state's moments on americium are the spins alone, without the orbital moments that spin–orbit coupling brings. In trivalent americium, the usual kind, the orbital moment cancels the spin, so americium may really have no moment.", "r²SCAN puts the filled 5f levels of americium too high and the empty ones too low, so the real gap may be much wider than r²SCAN's, as it was by 1.5 to 2 eV in our tests of three dioxides.", "The ground state's two gaps alone don't show whether spin–orbit coupling has inverted the bands.", "With spin–orbit coupling a gap in r²SCAN is usually too narrow, unless the bands are inverted, so it needn't be nearer the real one than the gap without.", "r²SCAN can choose the wrong magnetic order, or give one to a crystal that really has none."], "caution": "Some of these results are doubtful; see the notes after them.", "values": {"neel_temperature_K": null}, "structure": {"cell": {"a": 5.779, "b": 5.896, "c": 10.013, "beta": 124.8}, "sites": [["Y", "2a", 0, 0, 0], ["Am", "4e", 0.266, 0.0461, 0.7503], ["Ta", "2d", 0.5, 0, 0.5], ["O", "4e", 0.1699, 0.0271, 0.2664], ["O", "4e", 0.2763, 0.6982, 0.0499], ["O", "4e", 0.3609, 0.2258, 0.0546]], "relaxed_in": "r²SCAN", "starting_structure": "a guess, made by putting other elements into another crystal's structure, with its cell estimated from like compounds, by learned potentials and a fit to DFT's volumes"}, "ground_state": {"method": "r²SCAN", "program": "dft", "energy_above_hull_meV_per_atom": 0, "magnetic_order": "antiferromagnetic"}, "notes_on_the_results": {"notes": ["Because of the f moments of Am, none of the figures below is given as a value.", "They are fitted to E = −Σ J e·e over pairs of unit vectors, so a positive J favours parallel spins. There are 14 couplings, out to 7.0 Å, which take in those of longer bonds. The fit misses the energies by 0.15 meV per spin, where those energies span 20 meV per spin. The spins are Am 7.0 μB, by the orders' net moments. Spin–orbit coupling is left out, and the functional describes the f moments of Am badly, so what follows may be far from the truth.", "The chief couplings in meV, each with the first atom's number of such neighbours and how their spins lie: Am–Am −2.82 (2 at 4.00 Å, opposed), −2.95 (1 at 4.15 Å, opposed), −1.11 (1 at 4.15 Å, opposed), −2.07 (2 at 4.26 Å, opposed), +0.46 (2 at 5.55 Å, parallel), +0.14 (2 at 5.59 Å, parallel), +0.71 (2 at 5.78 Å, parallel), +0.59 (2 at 5.90 Å, parallel), +0.25 (2 at 6.10 Å, parallel), +0.19 (2 at 6.13 Å, parallel), −3.32 (1 at 6.75 Å, opposed), −1.76 (1 at 6.75 Å, opposed), −0.70 (1 at 6.94 Å, opposed), −0.67 (1 at 6.99 Å, opposed).", "All of one atom's couplings add up to: Am +25.0 meV. In such a sum each counts as positive where it favours this order. In the model, parallel spins lie 20 meV per spin above this order, with the structure held.", "In the model this order is stable against every small turn, so no spiral, canting or other order lies lower.", "In a classical Monte Carlo (UppASD) it orders at 79 K, against 97 K in mean field. The Curie–Weiss temperature is −60 K for these classical spins.", "Magnons, by UppASD's linear spin-wave theory without anisotropy: their band is 8.0 meV wide, and long waves travel at 3.1 km/s."]}, "run_times": {"this_property": ["r²SCAN single point, 23 runs (spin-polarised): from 37 s to 2.7 min (both of those: 40 atoms, 32 k-points) on 16 vCPUs, summing to 33 min.", "UppASD, classical Heisenberg Monte Carlo temperature scan with the model's ground state and spin waves (4 spins and 44 couplings per cell, supercells of some thousands of spins): 14 s on 16 vCPUs (Intel Xeon).", "Together these used 8.8 vCPU-hours."]}}